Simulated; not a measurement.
{"formula": "MnPd4Au", "space_group": "C2/m", "property": "relaxed structure and formation energy", "method": {"name": "r²SCAN", "program": "dft", "known_error": "On magnetic metals in our tests, it missed measured formation enthalpies by 0.08 eV per atom and volumes by 2% on average. Its competing phases and elements may have used any of our builds. Put on one zero, their energies agreed within 0.13 meV per atom in nine of ten, but about one magnetic run in fifty ended in another state."}, "notes": ["A learned potential took the relaxation's first steps, and DFT finished it. No distortion of lower symmetry was looked for, except any that an order of spins or orbitals brings, so the crystal may be unstable against one.", "The values with spin–orbit coupling rest on a further run, with no atom moved and the spins started along c. All the others leave it out.", "The hull is built from a list of measured and predicted phases of these elements, in the same method. Most of those were relaxed by a learned potential and then loosely by DFT, which in a few left the potential's cell as it was.", "In our tests the cohesive energies of 22 transition metals missed by 0.4 eV per atom on average, and a compound carries its elements' errors in proportion.", "The states at the Fermi level are averaged over about 0.1 eV.", "A label such as Pd1 counts that element's sites, in the structure's order.", "The formation energy is relative to antiferromagnetic δ-Mn (lower in r²SCAN than its usual form), fcc Pd (ferromagnetic in r²SCAN, unlike the real metal; the moments lower that metal by about 10 meV per Pd atom) and fcc Au.", "r²SCAN can give a metal moments that are too large, or that the real one lacks, and can choose the wrong order."], "caution": "Some of these results are doubtful; see the notes after them.", "structure": {"cell": {"a": 4.822, "b": 8.38, "c": 4.815, "beta": 108.98}, "sites": [["Mn", "2a", 0, 0, 0], ["Pd", "4g", 0, 0.3326, 0], ["Pd", "4h", 0, 0.1653, 0.5], ["Au", "2d", 0, 0.5, 0.5]], "relaxed_in": "r²SCAN", "before_relaxation": {"source": "a calculated one from the Alexandria database", "space_group": "C2/m", "cell": {"a": 4.848, "b": 8.481, "c": 4.845, "beta": 108.86}, "sites": [["Mn", "2a", 0, 0, 0], ["Pd", "4g", 0, 0.3332, 0], ["Pd", "4h", 0, 0.1653, 0.5], ["Au", "2d", 0, 0.5, 0.5]]}}, "values": {"formation_energy_eV_per_atom": -0.28, "energy_above_hull_meV_per_atom": 8, "cohesive_energy_eV_per_atom": 4.12, "band_gap_eV": 0.0, "states_at_fermi_level_per_eV_per_atom": 0.43, "unenhanced_sommerfeld_coefficient_mJ_per_K2_per_mol_of_atoms": 1.01, "density_g_per_cm3": 12.23, "volume_Å3_per_atom": 15.33, "magnetic_order": "antiferromagnetic", "kind_of_order_is_decided_in_this_method": true, "net_moment_μB_per_formula_unit": 0.0, "formation_energy_with_spin_orbit_eV_per_atom": -0.285, "band_gap_with_spin_orbit_eV": 0.0, "states_at_fermi_level_with_spin_orbit_per_eV_per_atom": 0.43, "dimensions_of_bonding": 3, "is_polar": false, "nearest_neighbours_Å": {"Pd–Pd": 2.77, "Mn–Pd": 2.78, "Pd–Au": 2.78}, "neighbours": {"Mn": "10 Pd (4 at 2.78 and 6 at 2.79 Å) and 2 Au at 2.80 Å [cuboctahedron]", "Pd1": "7 Pd at 2.78 to 2.81 Å, 2 Au at 2.79 Å and 3 Mn at 2.79 Å [cuboctahedron]", "Pd2": "7 Pd (1 at 2.77, 2 at 2.79 and 4 at 2.80 Å), 2 Mn at 2.78 Å and 3 Au (2 at 2.78 and 1 at 2.80 Å) [cuboctahedron]", "Au": "10 Pd (4 at 2.78, 4 at 2.79 and 2 at 2.80 Å) and 2 Mn at 2.80 Å [cuboctahedron]"}, "lowest_mixture_of_other_formulas": [{"formula": "MnPd5Au2", "space_group": "Pbam", "share_of_atoms": 0.444, "formation_energy_eV_per_atom": -0.249, "structure_is_by_analogy": true}, {"formula": "MnPd5", "space_group": "Cmmm", "share_of_atoms": 0.333, "formation_energy_eV_per_atom": -0.261, "structure_is_by_analogy": true}, {"formula": "MnPd2Au", "space_group": "P4/mmm", "share_of_atoms": 0.222, "formation_energy_eV_per_atom": -0.409, "structure_is_from": "Alexandria"}], "energy_above_that_mixture_meV_per_atom": 8}, "notes_on_the_results": {"notes": ["Another structure of this formula, one built by analogy with a form of MgPd₄Au, in space group Cmmm, lies 4 meV per atom below the crystal, which counts as a tie, and has nearly the same volume."]}, "run_times": {"relaxation_and_ground_state": ["The learned potential PET-OMat, first guess at the structure, which DFT may not use (6 atoms): 14 s on 4 vCPUs (AMD EPYC).", "r²SCAN single point, 2 runs (6 atoms, spin-polarised): 8 s (96 k-points) and 18 s (8×8×8 k-mesh, light settings) on 4 vCPUs (AMD EPYC).", "r²SCAN single point, 8 runs (spin-polarised): from 12 s (12 atoms, 256 k-points, light settings) to 30 s (24 atoms, 128 k-points, light settings) on 16 vCPUs (AMD EPYC), summing to 2.4 min.", "r²SCAN relaxation, 3 runs (spin-polarised): from 19 s (6 atoms, 8×8×8 k-mesh, 5 steps) to 41 s (12 atoms, 500 k-points, 5 steps) on 16 vCPUs (AMD EPYC), summing to 82 s.", "r²SCAN single point with band energies (12 atoms, 500 k-points, bands at 330 k-points, spin-polarised): 62 s on 16 vCPUs (AMD EPYC).", "r²SCAN single point with density of states (12 atoms, 108 k-points, 864-point k-mesh for the density of states, spin-polarised): 28 s on 16 vCPUs (AMD EPYC).", "r²SCAN+SOC single point with density of states (12 atoms, 108 k-points, 864-point k-mesh for the density of states): 85 s on 16 vCPUs (AMD EPYC).", "Together these used 1.8 vCPU-hours."]}}